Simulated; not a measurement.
{"formula": "ZrPd5Al", "space_group": "P4/mmm", "property": "optical response and colour of a metal", "method": {"name": "r²SCAN", "program": "dft", "known_error": "In our tests on 21 metals, its reflectance near 633 nm missed the measured one by 4 percentage points in the median, but by 19 to 28 in copper, TiN and AuAl₂, and in an earlier test by 38 in VN."}, "notes": ["The spectrum is that of independent particles, without local fields or spin–orbit coupling. The free electrons' damping isn't calculated, but taken as 0.1 eV. The transitions between bands are smeared by 0.1 eV, and their lifetimes, which would smooth peaks and dips, are left out.", "A reflectance is a flat surface's at normal incidence, and the colour is that of its mirror reflection in daylight. They and ε are means over polarisations. The film is free-standing and has that mean ε, and the sunlight is AM1.5G. The sphere is far smaller than the wavelength, and a value for a range is a mean over photon energy.", "The lowest plasmon is taken as the first energy at which ε₁ rises through zero with an ε₂ under 2, or under 5 if that zero is sharp. The strongest peak of energy loss can lie far higher. Over 8 eV ε₁ often grazes zero, so the plasmon can be many eV wide, and another zero could have counted. Its energy hasn't been tested against measurement."], "structure": {"cell": {"a": 4.021, "c": 6.934}, "sites": [["Zr", "1a", 0, 0, 0], ["Pd", "1c", 0.5, 0.5, 0], ["Pd", "4i", 0, 0.5, 0.2855], ["Al", "1d", 0.5, 0.5, 0.5]], "relaxed_in": "r²SCAN", "starting_structure": "a calculated one from the Alexandria database"}, "values": {"unscreened_plasma_energy_of_free_electrons_eV": 4.06, "least_unscreened_plasma_energy_over_polarisations_eV": 3.31, "polarisation_of_plasmon_and_onset": "across c", "lowest_plasmon_eV": 9.58, "interband_onset_eV": 0.68, "reflectance_percent": {"450 nm": 64, "550 nm": 60, "633 nm": 57, "650 nm": 56}, "permittivity_at_633_nm": {"ε1": 25, "ε2": 32}, "interband_ε2": {"0.5 eV": 2.9, "0.75 eV": 4.0, "1 eV": 7.9, "1.25 eV": 9.3, "1.5 eV": 15, "2 eV": 34, "3 eV": 20, "5 eV": 7.9}, "colour_CIELAB": {"L*": 82, "a*": -1, "b*": -4, "C*": 4}, "sunlight_absorbed_by_an_opaque_piece_percent": 46, "daylight_through_a_10_nm_film_percent": 10, "width_of_hyperbolic_range_eV": 0.0, "absorption_of_a_small_sphere_in_water_um2_per_um3": {"400 to 700 nm": 8.0, "700 to 1350 nm": 2.5}, "mean_interband_ε2_from_800_to_2500_nm": 7.8}, "ground_state": {"method": "r²SCAN", "program": "dft", "energy_above_hull_meV_per_atom": 38, "magnetic_order": "none"}, "notes_on_the_results": {"notes": ["The free electrons' plasma energy is 4.06 eV (4.4 across c and 3.3 along c). The plasmon is given for light polarised across c, where the crystal conducts best. That polarisation's ε₁ first rises through zero at 0.80 eV, but with an ε₂ of 6.8 that is too damped to count as a plasmon. The lowest zero that is sharp, or has little loss, is the plasmon at 9.58 eV.", "Up to 8 eV, the mean ε₂ of the transitions between bands has a local peak of 37 at 2.4 eV. For light polarised across c, the ε₂ of the transitions between bands first reaches 1 at 0.68 eV. A clear window, in which it stays under 1 just above the plasmon, is looked for only where the plasmon lies under 5 eV.", "Between 0.5 and 5 eV, a small sphere of it in water absorbs with its most prominent peak at 0.76 eV, where its cross-section for each volume is 9.2 μm² per μm³ and ε is −3.6 + 6.5i for the polarisation that absorbs most. By 5 eV that cross-section has risen further, to 68. The sphere's plasmon needs ε₁ near −3.5 and a small ε₂.", "From 0.62 eV to 0.80 eV, ε₁ is negative for one polarisation and positive for another. But to count as hyperbolic it has to be larger in size than ε₂ in both, and no such range is 0.05 eV wide. Within that stretch it comes nearest at 0.73 eV, where ε is −6.8 + 6.5i across c and 9.9 + 10i along c."]}, "run_times": {"this_property": ["r²SCAN single point with independent-particle optics (7 atoms, 512 k-points, 118 bands, k·p interpolation between the k-points): 81 s on 4 vCPUs (AMD EPYC)."]}}